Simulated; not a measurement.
{"subject": "Diffusion of Si along the Σ13 (431)[-111] symmetric tilt boundary of Cu (fcc)", "series": ["Solutes and the host's own atoms diffusing along the Σ13 (431)[-111] symmetric tilt boundary of Cu (fcc), in which the moving element changes", "Diffusion of Si along grain boundaries of Cu (fcc), in which the boundary changes", "Diffusion of Si along the Σ13 (431)[-111] symmetric tilt boundary of metals, in which the host changes"], "method": "Plane-wave PAW r²SCAN, at a cutoff of 450 eV, with no spin–orbit coupling, zero-point energy, tunnelling or entropy. The periodic cell has 204 sites and one defect, 9.8 Å from its images. Its size is fixed, as are the atoms at its second boundary, 12.2 Å away. The perfect crystal's cell has 108 sites, and meshes that are about as dense. A learned potential proposed the defect's forms and the hops between them, some of several atoms at once, within about 4.5 Å of the boundary. An optimiser of ours then relaxed on r²SCAN's forces the forms that might be lowest, and the forms and saddles of the lowest routes, aiming at 0.03 eV/Å, on 4 k-points and with a Gaussian smearing of 0.25 eV. Those runs had no spin. It passed by those of the host's hops that the potential, corrected by the case's DFT results, put about 0.3 eV or more under their route's top. Hops in which atoms pass from site to site in a ring round the cell were left out. Each relaxed hop was traced from end to end, in steps that move no atom by more than about 1 Å, so a short one may have no points but its ends and its top. No frequencies were calculated. Each energy is a single point on 25 k-points, with a search for lower electronic states, extrapolated from a smearing of 0.15 eV. There the program solves a few k-points and interpolates to the rest, and the search's trials take a coarser mesh. The other methods are such single points on r²SCAN's deciding structures, on 25 k-points, scaled to their own volume of Cu: PBEsol (360 eV, lengths × 0.9964) and RPBE (360 eV, lengths × 1.0269). Lengths, charges and moments are r²SCAN's. A route is a chain of hops that carries Si on without end, at least partly along the named direction, and its migration barrier is its highest point over that defect's lowest form. A guest and its vacancy or extra atom travel together, within about half the cell's width, so routes on which they part are left out. Each activation energy counts from the lowest state in its own cell, so where the boundary binds the mover it can have a higher one than the crystal and still carry more. An activation energy adds the cost of forming that defect from the lowest state of Si in the same cell, with the host's atoms taken from or given to the perfect crystal.", "known_errors": "In random cases without a gap, a second search, twice as hard and on another potential, changed the easiest direction's value by 0.03 eV on average (2% of the mean value), and by over 0.1 eV in 4 of 32, and the other direction's by 0.02 eV on average (1% of the mean value), and by over 0.1 eV in 3 of 32. In tests, mostly of metals' grain boundaries, a new search in a cell of about twice the area changed the easiest direction's value by 0.15 eV on average (8% of the mean value), and by over 0.1 eV in 7 of 12, and the other direction's by 0.13 eV on average (6% of the mean value), and by over 0.1 eV in 3 of 11. One ordered boundary or interface at 0 K isn't a real one, which is more disordered and has many routes.", "lab_check": "This sort missed its lab check, of activation energies in metals. Differences between guests in one metal were off by 0.41 eV, or 148% of their measured size. Differences between metals' self-diffusion were off by 0.50 eV, or 54% of their measured size. Most guests' measurements are of the triple product, which includes segregation, and were compared with the route's top over the guest in the perfect crystal. The median of three of our higher-energy boundaries stood for a polycrystal. Each was taken in its easiest direction, though a real polycrystal needs the harder ones too.", "clean_boundary": {"method": "r²SCAN", "crystal": "fcc", "sigma": 13, "disorientation_deg": 27.8, "energy_J_m2": 0.94, "excess_volume_A": 0.28, "work_of_separation_J_m2": 2.81, "roomiest_hole_radius_A": 1.92, "roomiest_hole_radius_in_the_bulk_A": 1.79, "repeat_in_coincidence_cells": 1, "found_by": "A search of 692 trials on interatomic potentials, ranked by the learned PET-MAD, varied the grains' slide, the boundary's number of atoms and its repeat, at the crystal's composition. r²SCAN relaxed the lowest candidates, and this is the lowest of those that ended soundly, or the simplest that ties with it. Another form lies within 3% of its energy."}, "in_the_perfect_crystal": [{"defect": "Si on a site", "searched": {"PET-MAD": {"starts": 5, "forms": 1}, "r²SCAN": {"forms": 1}}, "forms": [{"form": "A", "Si": {"neighbours_A": {"Cu": [2.52, 2.52, 2.52, 2.52, 2.52, 2.52, 2.52, 2.52, 2.52, 2.52, 2.52, 2.52]}, "next_atom_beyond_those_A": 3.6, "Voronoi_volume_A3": 11.3, "from_the_nearest_Cu_site_A": 0.0, "Bader_charge_e": 0.1}, "over_the_lowest_form_eV": {"r²SCAN": 0.0}}], "lowest_form_over_the_lowest_state_of_Si_here_eV": {"r²SCAN": 0.0, "PBEsol": 0.0, "RPBE": 0.0}}, {"defect": "Si in place of Cu, with one Cu vacancy", "searched": {"PET-MAD": {"starts": 20, "forms": 6, "paths": 10}, "r²SCAN": {"forms": 3, "paths": 2}}, "forms": [{"form": "A", "Si": {"neighbours_A": {"Cu": [2.48, 2.48, 2.48, 2.48, 2.51, 2.52, 2.52, 2.52, 2.52, 2.52, 2.53]}, "next_atom_beyond_those_A": 3.58, "Voronoi_volume_A3": 11.9, "from_the_nearest_Cu_site_A": 0.01, "Bader_charge_e": 0.11}, "emptiest_Cu_site_before_it_was_emptied": {"neighbours_A": {"Cu": [2.53, 2.53, 2.53, 2.53, 2.53, 2.53, 2.53, 2.53, 2.53, 2.53, 2.53, 2.53]}, "next_atom_beyond_those_A": 3.58, "Voronoi_volume_A3": 11.4}, "nearest_atom_to_that_site_now_A": 2.47, "Si_to_that_A": 2.52, "over_the_lowest_form_eV": {"r²SCAN": 0.0}}, {"form": "B", "Si": {"neighbours_A": {"Cu": [2.5, 2.5, 2.5, 2.5, 2.51, 2.51, 2.52, 2.52, 2.53, 2.53, 2.53, 2.53]}, "next_atom_beyond_those_A": 3.6, "Voronoi_volume_A3": 11.3, "from_the_nearest_Cu_site_A": 0.03, "Bader_charge_e": 0.09}, "emptiest_Cu_site_before_it_was_emptied": {"neighbours_A": {"Cu": [2.53, 2.53, 2.53, 2.53, 2.53, 2.53, 2.53, 2.53, 2.53, 2.53, 2.53, 2.53]}, "next_atom_beyond_those_A": 3.58, "Voronoi_volume_A3": 11.4}, "nearest_atom_to_that_site_now_A": 2.49, "Si_to_that_A": 3.54, "over_the_lowest_form_eV": {"r²SCAN": 0.04}}], "lowest_form_over_the_lowest_state_of_Si_here_eV": {"r²SCAN": 1.04, "PBEsol": 1.14, "RPBE": 0.91}, "main_hops": [{"hop": 1, "between_forms": ["A", "A"], "atoms_that_move_A": [["Cu", 2.42]], "Cu_at_the_top": {"neighbours_A": {"Si": [2.29], "Cu": [2.33, 2.35, 2.36, 2.67, 2.67, 2.76, 2.76]}, "next_atom_beyond_those_A": 3.26, "Voronoi_volume_A3": 14.3, "Bader_charge_e": 0.02}, "top_over_its_two_ends_eV": {"r²SCAN": [0.69, 0.69]}, "top_over_the_lowest_form_eV": {"r²SCAN": 0.69}}, {"hop": 2, "between_forms": ["A", "A"], "atoms_that_move_A": [["Si", 2.52]], "Si_at_the_top": {"neighbours_A": {"Cu": [2.28, 2.29, 2.29, 2.29, 2.72, 2.72, 2.72, 2.73]}, "next_atom_beyond_those_A": 3.33, "Voronoi_volume_A3": 14.1, "Bader_charge_e": 0.31}, "top_over_its_two_ends_eV": {"r²SCAN": [0.77, 0.77]}, "top_over_the_lowest_form_eV": {"r²SCAN": 0.77}}], "lowest_route_in_any_direction": {"hops_in_a_repeat": 4, "repeat_A": 2.53, "highest_hop": 2, "migration_barrier_eV": {"r²SCAN": 0.77, "PBEsol": 0.73, "RPBE": 0.65}}}, {"defect": "Si as an interstitial, or on a site beside an interstitial Cu atom", "not_calculated": "The learned potential put this defect's forms, and any routes that it found, over 1 eV above another's."}], "at_the_boundary": [{"defect": "Si on a site", "searched": {"PET-MAD": {"starts": 30, "forms": 14}, "r²SCAN": {"forms": 1}}, "forms": [{"form": "A", "Si": {"height_A": 0.0, "neighbours_A": {"Cu": [2.25, 2.26, 2.37, 2.38, 2.41, 2.44, 2.48, 2.48, 2.49]}, "next_atom_beyond_those_A": 3.22, "Voronoi_volume_A3": 11.0, "from_the_nearest_Cu_site_A": 0.06, "Bader_charge_e": 0.23}, "over_the_lowest_form_eV": {"r²SCAN": 0.0}}], "lowest_form_over_the_lowest_state_of_Si_here_eV": {"r²SCAN": 0.0, "PBEsol": 0.0, "RPBE": 0.0}}, {"defect": "Si in place of Cu, with one Cu vacancy", "searched": {"PET-MAD": {"starts": 292, "forms": 223, "paths": 670}, "r²SCAN": {"forms": 28, "paths": 28, "further_tops_looked_at": 25}}, "forms": [{"form": "A", "Si": {"height_A": 0.0, "neighbours_A": {"Cu": [2.25, 2.25, 2.38, 2.38, 2.41, 2.44, 2.47, 2.48, 2.48]}, "next_atom_beyond_those_A": 3.23, "Voronoi_volume_A3": 11.0, "from_the_nearest_Cu_site_A": 0.06, "Bader_charge_e": 0.23}, "emptiest_Cu_site_before_it_was_emptied": {"height_A": 0.0, "neighbours_A": {"Cu": [2.29, 2.29, 2.42, 2.42, 2.43, 2.47, 2.49, 2.5, 2.5]}, "next_atom_beyond_those_A": 3.2, "Voronoi_volume_A3": 11.4}, "nearest_atom_to_that_site_now_A": 1.84, "Si_to_that_A": 5.61, "over_the_lowest_form_eV": {"r²SCAN": 0.0}}, {"form": "B", "Si": {"height_A": 0.0, "neighbours_A": {"Cu": [2.25, 2.25, 2.37, 2.38, 2.41, 2.45, 2.47, 2.47, 2.49]}, "next_atom_beyond_those_A": 3.24, "Voronoi_volume_A3": 11.0, "from_the_nearest_Cu_site_A": 0.07, "Bader_charge_e": 0.23}, "emptiest_Cu_site_before_it_was_emptied": {"height_A": 0.0, "neighbours_A": {"Cu": [2.29, 2.29, 2.42, 2.42, 2.43, 2.47, 2.49, 2.5, 2.5]}, "next_atom_beyond_those_A": 3.2, "Voronoi_volume_A3": 11.4}, "nearest_atom_to_that_site_now_A": 1.83, "Si_to_that_A": 5.71, "over_the_lowest_form_eV": {"r²SCAN": 0.01}}, {"form": "C", "Si": {"height_A": 1.17, "neighbours_A": {"Cu": [2.26, 2.35, 2.37, 2.41, 2.43, 2.48, 2.5, 2.5, 2.57, 2.77]}, "next_atom_beyond_those_A": 3.4, "Voronoi_volume_A3": 11.4, "from_the_nearest_Cu_site_A": 0.07, "Bader_charge_e": 0.17}, "emptiest_Cu_site_before_it_was_emptied": {"height_A": 0.0, "neighbours_A": {"Cu": [2.29, 2.29, 2.42, 2.42, 2.43, 2.47, 2.49, 2.5, 2.5]}, "next_atom_beyond_those_A": 3.2, "Voronoi_volume_A3": 11.4}, "nearest_atom_to_that_site_now_A": 1.79, "Si_to_that_A": 2.57, "over_the_lowest_form_eV": {"r²SCAN": 0.05}}, {"form": "D", "Si": {"height_A": 1.29, "neighbours_A": {"Cu": [2.38, 2.42, 2.49, 2.5, 2.51, 2.53, 2.54, 2.56, 2.56, 2.58, 2.58, 2.79]}, "next_atom_beyond_those_A": 3.4, "Voronoi_volume_A3": 11.5, "from_the_nearest_Cu_site_A": 0.04, "Bader_charge_e": 0.11}, "emptiest_Cu_site_before_it_was_emptied": {"height_A": 0.0, "neighbours_A": {"Cu": [2.29, 2.29, 2.42, 2.42, 2.43, 2.47, 2.49, 2.5, 2.5]}, "next_atom_beyond_those_A": 3.2, "Voronoi_volume_A3": 11.4}, "nearest_atom_to_that_site_now_A": 1.82, "Si_to_that_A": 3.99, "over_the_lowest_form_eV": {"r²SCAN": 0.31}}, {"form": "E", "Si": {"height_A": 0.01, "neighbours_A": {"Cu": [2.45, 2.5, 2.51, 2.51, 2.51, 2.52, 2.6, 2.61, 2.76]}, "next_atom_beyond_those_A": 3.12, "Voronoi_volume_A3": 13.4, "from_the_nearest_Cu_site_A": 0.06, "Bader_charge_e": 0.13}, "emptiest_Cu_site_before_it_was_emptied": {"height_A": 0.0, "neighbours_A": {"Cu": [2.29, 2.29, 2.42, 2.42, 2.43, 2.47, 2.49, 2.5, 2.5]}, "next_atom_beyond_those_A": 3.2, "Voronoi_volume_A3": 11.4}, "nearest_atom_to_that_site_now_A": 1.85, "Si_to_that_A": 4.06, "over_the_lowest_form_eV": {"r²SCAN": 0.46}}, {"form": "F", "Si": {"height_A": 0.44, "neighbours_A": {"Cu": [2.36, 2.37, 2.37, 2.41, 2.46, 2.52, 2.64, 2.66, 2.86, 2.9]}, "next_atom_beyond_those_A": 3.47, "Voronoi_volume_A3": 13.5, "from_the_nearest_Cu_site_A": 0.45, "Bader_charge_e": 0.15}, "emptiest_Cu_site_before_it_was_emptied": {"height_A": 2.21, "neighbours_A": {"Cu": [2.29, 2.42, 2.43, 2.46, 2.48, 2.49, 2.5, 2.51, 2.56, 2.74, 2.89]}, "next_atom_beyond_those_A": 3.26, "Voronoi_volume_A3": 11.7}, "nearest_atom_to_that_site_now_A": 1.83, "Si_to_that_A": 1.83, "over_the_lowest_form_eV": {"r²SCAN": 0.54}}, {"form": "G", "Si": {"height_A": 1.13, "neighbours_A": {"Cu": [2.17, 2.26, 2.33, 2.34, 2.4, 2.41, 2.46, 2.48, 2.69]}, "next_atom_beyond_those_A": 3.22, "Voronoi_volume_A3": 11.0, "from_the_nearest_Cu_site_A": 1.17, "Bader_charge_e": 0.32}, "emptiest_Cu_site_before_it_was_emptied": {"height_A": 0.0, "neighbours_A": {"Cu": [2.29, 2.29, 2.42, 2.42, 2.43, 2.47, 2.49, 2.5, 2.5]}, "next_atom_beyond_those_A": 3.2, "Voronoi_volume_A3": 11.4}, "nearest_atom_to_that_site_now_A": 2.1, "Si_to_that_A": 2.45, "host_atoms_well_off_their_sites": 1, "over_the_lowest_form_eV": {"r²SCAN": 0.68}}, {"form": "H", "Si": {"height_A": 1.13, "neighbours_A": {"Cu": [2.17, 2.26, 2.33, 2.35, 2.41, 2.42, 2.46, 2.48, 2.7]}, "next_atom_beyond_those_A": 3.24, "Voronoi_volume_A3": 11.0, "from_the_nearest_Cu_site_A": 1.17, "Bader_charge_e": 0.32}, "emptiest_Cu_site_before_it_was_emptied": {"height_A": 0.0, "neighbours_A": {"Cu": [2.29, 2.29, 2.42, 2.42, 2.43, 2.47, 2.49, 2.5, 2.5]}, "next_atom_beyond_those_A": 3.2, "Voronoi_volume_A3": 11.4}, "nearest_atom_to_that_site_now_A": 2.11, "Si_to_that_A": 2.44, "host_atoms_well_off_their_sites": 1, "over_the_lowest_form_eV": {"r²SCAN": 0.69}}, {"form": "I", "Si": {"height_A": 0.01, "neighbours_A": {"Cu": [2.24, 2.25, 2.37, 2.38, 2.41, 2.41, 2.47, 2.48, 2.48]}, "next_atom_beyond_those_A": 3.18, "Voronoi_volume_A3": 10.9, "from_the_nearest_Cu_site_A": 0.06, "Bader_charge_e": 0.22}, "emptiest_Cu_site_before_it_was_emptied": {"height_A": 2.39, "neighbours_A": {"Cu": [2.46, 2.46, 2.5, 2.5, 2.51, 2.53, 2.54, 2.57, 2.57, 2.58, 2.59]}, "next_atom_beyond_those_A": 3.11, "Voronoi_volume_A3": 11.9}, "nearest_atom_to_that_site_now_A": 2.37, "Si_to_that_A": 3.21, "over_the_lowest_form_eV": {"r²SCAN": 0.87}}], "lowest_form_over_the_lowest_state_of_Si_here_eV": {"r²SCAN": 0.15, "PBEsol": 0.17, "RPBE": 0.12}, "main_hops": [{"hop": 1, "between_forms": ["G", "A"], "atoms_that_move_A": [["Si", 2.5], ["Cu", 1.08]], "Si_at_the_top": {"height_A": 0.79, "neighbours_A": {"Cu": [2.17, 2.17, 2.36, 2.38, 2.4, 2.56, 2.62, 2.69, 2.72]}, "next_atom_beyond_those_A": 3.1, "Voronoi_volume_A3": 11.8, "Bader_charge_e": 0.36}, "top_over_its_two_ends_eV": {"r²SCAN": [0.36, 1.04]}, "top_over_the_lowest_form_eV": {"r²SCAN": 1.04}}, {"hop": 2, "between_forms": ["one that isn't listed", "one that isn't listed"], "atoms_that_move_A": [["Cu", 1.74]], "Cu_at_the_top": {"height_A": 1.88, "neighbours_A": {"Si": [2.33], "Cu": [2.43, 2.44, 2.46, 2.67, 2.68, 2.77, 2.78, 2.95]}, "next_atom_beyond_those_A": 3.01, "Voronoi_volume_A3": 13.7, "Bader_charge_e": 0.02}, "top_over_the_lowest_form_eV": {"r²SCAN": 1.08}}, {"hop": 3, "between_forms": ["one that isn't listed", "I"], "atoms_that_move_A": [["Cu", 2.32]], "Cu_at_the_top": {"height_A": 1.57, "neighbours_A": {"Cu": [2.32, 2.36, 2.43, 2.49, 2.55, 2.61, 2.62]}, "next_atom_beyond_those_A": 2.9, "Voronoi_volume_A3": 14.2, "Bader_charge_e": 0.05}, "top_over_the_lowest_form_eV": {"r²SCAN": 1.11}}, {"hop": 4, "between_forms": ["E", "G"], "atoms_that_move_A": [["Cu", 2.39], ["Si", 1.17]], "Si_at_the_top": {"height_A": 0.85, "neighbours_A": {"Cu": [2.19, 2.27, 2.33, 2.41, 2.42, 2.47, 2.52, 2.63, 2.77]}, "next_atom_beyond_those_A": 3.03, "Voronoi_volume_A3": 11.7, "Bader_charge_e": 0.29}, "top_over_its_two_ends_eV": {"r²SCAN": [0.65, 0.44]}, "top_over_the_lowest_form_eV": {"r²SCAN": 1.12}}, {"hop": 5, "between_forms": ["H", "B"], "atoms_that_move_A": [["Si", 2.51], ["Cu", 1.08]], "Si_at_the_top": {"height_A": 0.8, "neighbours_A": {"Cu": [2.15, 2.16, 2.33, 2.38, 2.38, 2.55, 2.67]}, "next_atom_beyond_those_A": 2.81, "Voronoi_volume_A3": 12.0, "Bader_charge_e": 0.4}, "top_over_its_two_ends_eV": {"r²SCAN": [0.44, 1.12]}, "top_over_the_lowest_form_eV": {"r²SCAN": 1.13}}, {"hop": 6, "between_forms": ["F", "I"], "atoms_that_move_A": [["Cu", 2.35]], "Cu_at_the_top": {"height_A": 2.16, "neighbours_A": {"Si": [2.27], "Cu": [2.3, 2.4, 2.52, 2.6, 2.71, 2.79, 2.85]}, "next_atom_beyond_those_A": 2.91, "Voronoi_volume_A3": 14.3, "Bader_charge_e": 0.01}, "top_over_its_two_ends_eV": {"r²SCAN": [0.58, 0.26]}, "top_over_the_lowest_form_eV": {"r²SCAN": 1.13}}, {"hop": 7, "between_forms": ["D", "H"], "atoms_that_move_A": [["Si", 2.37], ["Cu", 2.33], ["Cu", 1.11]], "Si_at_the_top": {"height_A": 1.07, "neighbours_A": {"Cu": [2.24, 2.24, 2.32, 2.32, 2.35, 2.45, 2.58, 2.73]}, "next_atom_beyond_those_A": 3.03, "Voronoi_volume_A3": 11.7, "Bader_charge_e": 0.3}, "top_over_its_two_ends_eV": {"r²SCAN": [0.89, 0.51]}, "top_over_the_lowest_form_eV": {"r²SCAN": 1.19}}], "lowest_route_along_[-111]": {"hops_in_a_repeat": 14, "repeat_A": {"[-111]": 6.19, "[2-57]": 0.0}, "highest_hop": 6, "migration_barrier_eV": {"r²SCAN": 1.13, "PBEsol": 1.18, "RPBE": 1.0}}, "lowest_route_along_[2-57]": {"hops_in_a_repeat": 15, "repeat_A": {"[-111]": 2.06, "[2-57]": 5.26}, "highest_hop": 7, "migration_barrier_eV": {"r²SCAN": 1.19, "PBEsol": 1.25, "RPBE": 1.06}}}, {"defect": "Si as an interstitial, or on a site beside an interstitial Cu atom", "searched": {"PET-MAD": {"starts": 212, "forms": 39, "paths": 183}, "r²SCAN": {"forms": 13, "paths": 12, "further_tops_looked_at": 9}}, "forms": [{"form": "A", "Si": {"height_A": 0.0, "neighbours_A": {"Cu": [2.26, 2.26, 2.37, 2.37, 2.42, 2.44, 2.47, 2.47, 2.48]}, "next_atom_beyond_those_A": 3.23, "Voronoi_volume_A3": 11.0, "from_the_nearest_Cu_site_A": 0.07, "Bader_charge_e": 0.21}, "Cu_atom_farthest_off_a_site": {"height_A": 1.11, "neighbours_A": {"Cu": [2.23, 2.31, 2.39, 2.41, 2.44, 2.45, 2.52, 2.53, 2.55, 2.73]}, "next_atom_beyond_those_A": 3.28, "Voronoi_volume_A3": 11.3, "from_the_nearest_Cu_site_A": 1.16}, "Si_to_that_A": 4.48, "host_atoms_well_off_their_sites": 2, "over_the_lowest_form_eV": {"r²SCAN": 0.0}}, {"form": "B", "Si": {"height_A": 0.0, "neighbours_A": {"Cu": [2.26, 2.26, 2.37, 2.37, 2.41, 2.46, 2.46, 2.46, 2.5]}, "next_atom_beyond_those_A": 3.27, "Voronoi_volume_A3": 11.0, "from_the_nearest_Cu_site_A": 0.05, "Bader_charge_e": 0.22}, "Cu_atom_farthest_off_a_site": {"height_A": 1.12, "neighbours_A": {"Cu": [2.23, 2.31, 2.38, 2.42, 2.44, 2.45, 2.52, 2.53, 2.57, 2.74]}, "next_atom_beyond_those_A": 3.26, "Voronoi_volume_A3": 11.3, "from_the_nearest_Cu_site_A": 1.16}, "Si_to_that_A": 4.45, "host_atoms_well_off_their_sites": 2, "over_the_lowest_form_eV": {"r²SCAN": 0.03}}, {"form": "C", "Si": {"height_A": 1.45, "neighbours_A": {"Cu": [2.37, 2.38, 2.45, 2.48, 2.49, 2.52, 2.53, 2.55, 2.57, 2.62, 2.62, 2.89]}, "next_atom_beyond_those_A": 3.56, "Voronoi_volume_A3": 11.5, "from_the_nearest_Cu_site_A": 0.19, "Bader_charge_e": 0.15}, "Cu_atom_farthest_off_a_site": {"height_A": 1.13, "neighbours_A": {"Cu": [2.24, 2.31, 2.38, 2.42, 2.44, 2.46, 2.51, 2.52, 2.54, 2.77]}, "next_atom_beyond_those_A": 3.25, "Voronoi_volume_A3": 11.3, "from_the_nearest_Cu_site_A": 1.17}, "Si_to_that_A": 3.56, "host_atoms_well_off_their_sites": 2, "over_the_lowest_form_eV": {"r²SCAN": 0.33}}, {"form": "D", "Si": {"height_A": 1.75, "neighbours_A": {"Cu": [2.41, 2.46, 2.46, 2.46, 2.51, 2.51, 2.53, 2.53, 2.56, 2.67, 2.7]}, "next_atom_beyond_those_A": 3.46, "Voronoi_volume_A3": 12.2, "from_the_nearest_Cu_site_A": 0.18, "Bader_charge_e": 0.13}, "Cu_atom_farthest_off_a_site": {"height_A": 1.13, "neighbours_A": {"Cu": [2.23, 2.31, 2.38, 2.42, 2.44, 2.45, 2.5, 2.53, 2.55, 2.74]}, "next_atom_beyond_those_A": 3.25, "Voronoi_volume_A3": 11.3, "from_the_nearest_Cu_site_A": 1.17}, "Si_to_that_A": 3.74, "host_atoms_well_off_their_sites": 2, "over_the_lowest_form_eV": {"r²SCAN": 0.39}}, {"form": "E", "Si": {"height_A": 0.0, "neighbours_A": {"Cu": [2.23, 2.23, 2.27, 2.27, 2.28, 2.51, 2.52, 2.52, 2.72, 2.72]}, "next_atom_beyond_those_A": 3.63, "Voronoi_volume_A3": 10.7, "from_the_nearest_Cu_site_A": 1.81, "Bader_charge_e": 0.32}, "host_atoms_well_off_their_sites": 2, "over_the_lowest_form_eV": {"r²SCAN": 0.59}}, {"form": "F", "Si": {"height_A": 2.13, "neighbours_A": {"Cu": [2.19, 2.29, 2.35, 2.37, 2.39, 2.43, 2.43, 2.5, 2.7]}, "next_atom_beyond_those_A": 2.94, "Voronoi_volume_A3": 11.3, "from_the_nearest_Cu_site_A": 0.57, "Bader_charge_e": 0.33}, "Cu_atom_farthest_off_a_site": {"height_A": 0.14, "neighbours_A": {"Si": [2.19], "Cu": [2.29, 2.32, 2.34, 2.37, 2.42, 2.43, 2.49, 2.63]}, "next_atom_beyond_those_A": 2.92, "Voronoi_volume_A3": 10.7, "from_the_nearest_Cu_site_A": 1.63}, "Si_to_that_A": 2.19, "host_atoms_well_off_their_sites": 1, "over_the_lowest_form_eV": {"r²SCAN": 0.85}}], "lowest_form_over_the_lowest_state_of_Si_here_eV": {"r²SCAN": 0.09, "PBEsol": 0.11, "RPBE": 0.1}, "main_hops": [{"hop": 1, "between_forms": ["one that isn't listed", "one that isn't listed"], "atoms_that_move_A": [["Si", 2.01], ["Cu", 1.69], ["Cu", 1.15]], "Si_at_the_top": {"height_A": 0.65, "neighbours_A": {"Cu": [2.2, 2.21, 2.31, 2.32, 2.44, 2.45, 2.7, 2.71, 2.76]}, "next_atom_beyond_those_A": 2.93, "Voronoi_volume_A3": 11.7, "Bader_charge_e": 0.35}, "top_over_the_lowest_form_eV": {"r²SCAN": 1.13}}, {"hop": 2, "between_forms": ["D", "one that isn't listed"], "atoms_that_move_A": [["Cu", 2.27], ["Si", 2.0], ["Cu", 0.88]], "Si_at_the_top": {"height_A": 0.12, "neighbours_A": {"Cu": [2.21, 2.24, 2.28, 2.33, 2.34, 2.34, 2.4, 2.48, 2.66, 2.79]}, "next_atom_beyond_those_A": 3.45, "Voronoi_volume_A3": 10.5, "Bader_charge_e": 0.33}, "top_over_the_lowest_form_eV": {"r²SCAN": 1.17}}, {"hop": 3, "between_forms": ["E", "D"], "atoms_that_move_A": [["Cu", 2.48], ["Si", 1.98], ["Cu", 1.9]], "Si_at_the_top": {"height_A": 0.18, "neighbours_A": {"Cu": [2.2, 2.24, 2.33, 2.36, 2.39, 2.4, 2.47, 2.47]}, "next_atom_beyond_those_A": 2.75, "Voronoi_volume_A3": 10.8, "Bader_charge_e": 0.32}, "top_over_its_two_ends_eV": {"r²SCAN": [0.58, 0.78]}, "top_over_the_lowest_form_eV": {"r²SCAN": 1.17}}, {"hop": 4, "between_forms": ["F", "C"], "atoms_that_move_A": [["Si", 2.44], ["Cu", 2.0], ["Cu", 1.74]], "Si_at_the_top": {"height_A": 2.11, "neighbours_A": {"Cu": [2.25, 2.28, 2.31, 2.34, 2.41, 2.46, 2.52, 2.62, 2.7, 2.88]}, "next_atom_beyond_those_A": 3.4, "Voronoi_volume_A3": 11.6, "Bader_charge_e": 0.29}, "top_over_its_two_ends_eV": {"r²SCAN": [0.46, 0.98]}, "top_over_the_lowest_form_eV": {"r²SCAN": 1.31}}], "lowest_route_along_[-111]": {"hops_in_a_repeat": 6, "repeat_A": {"[-111]": 6.19, "[2-57]": 0.0}, "highest_hop": 3, "migration_barrier_eV": {"r²SCAN": 1.17, "PBEsol": 1.23, "RPBE": 1.0}}, "lowest_route_along_[2-57]": {"hops_in_a_repeat": 6, "repeat_A": {"[-111]": 4.13, "[2-57]": 5.26}, "highest_hop": 4, "migration_barrier_eV": {"r²SCAN": 1.31, "PBEsol": 1.36, "RPBE": 1.14}}}], "result": {"in the perfect crystal": {"carried_in_r²SCAN_by": "Si in place of Cu, with one Cu vacancy", "activation_energy_eV": {"r²SCAN": 1.82, "PBEsol": 1.87, "RPBE": 1.56}}, "along [-111]": {"carried_in_r²SCAN_by": "Si as an interstitial, or on a site beside an interstitial Cu atom", "activation_energy_eV": {"r²SCAN": 1.26, "PBEsol": 1.35, "RPBE": 1.11}}, "along [2-57]": {"carried_in_r²SCAN_by": "Si in place of Cu, with one Cu vacancy", "activation_energy_eV": {"r²SCAN": 1.34, "PBEsol": 1.42, "RPBE": 1.17}}, "segregation_energy_eV_negative_if_bound": {"r²SCAN": -0.36, "PBEsol": -0.36, "RPBE": -0.36}, "easiest_top_over_the_lowest_state_in_the_perfect_crystal_eV": {"r²SCAN": 0.9, "PBEsol": 0.99, "RPBE": 0.75}, "easiest_direction_less_the_perfect_crystal_eV": {"r²SCAN": -0.56, "PBEsol": -0.52, "RPBE": -0.45}, "agreement": "The methods agree on the sign. In r²SCAN, PBEsol and RPBE the activation energy is lower along the boundary. They span 0.11 eV, or 20% of the largest.", "with_the_segregation_energy_counted": {"about": "That difference plus the segregation energy is the change in the activation energy of the flux of Si, while it's dilute and in equilibrium with the perfect crystal. A strongly bound one soon fills its sites, and then gains less.", "easiest_direction_less_the_perfect_crystal_eV": {"r²SCAN": -0.91, "PBEsol": -0.88, "RPBE": -0.81}, "agreement": "The methods agree on the sign. In r²SCAN, PBEsol and RPBE that flux has a lower activation energy along the boundary. They span 0.10 eV, or 11% of the largest."}, "log10_rates": {"about": "The common logarithm of (kT/h) exp(−E/kT), per second, with that activation energy as E. The prefactor is assumed, and entropies and correlation are left out, so it may be off by a few powers of ten.", "at_100_C": {"easiest direction": {"r²SCAN": -4.1, "PBEsol": -5.3, "RPBE": -2.1, "spread": 3.2}, "perfect crystal": {"r²SCAN": -11.7, "PBEsol": -12.4, "RPBE": -8.2, "spread": 4.2}}, "at_400_C": {"easiest direction": {"r²SCAN": 3.7, "PBEsol": 3.0, "RPBE": 4.8, "spread": 1.8}, "perfect crystal": {"r²SCAN": -0.5, "PBEsol": -0.9, "RPBE": 1.5, "spread": 2.4}}}}, "structures": {"of": "Si as an interstitial, or on a site beside an interstitial Cu atom, at the boundary, relaxed in r²SCAN", "cell_A": [[8.2576, 5.2632, 0.0], [-2.0644, 10.5264, 0.0], [0.0, 0.0, 24.3957]], "boundary_at_z_A": 12.2, "symbols": "Cu Cu Cu Cu Cu Cu Cu Cu Cu Cu Cu Cu Cu Cu Cu Cu Cu Cu Cu Cu Cu Cu Cu Cu Cu Cu Cu Cu Cu Cu Cu Cu Cu Cu Cu Cu Cu Cu Cu Cu Cu Cu Cu Cu Cu Cu Cu Cu Cu Cu Cu Cu Cu Cu Cu Cu Cu Cu Cu Cu Cu Cu Cu Cu Cu Cu Cu Cu Cu Cu Cu Cu Cu Cu Cu Cu Cu Cu Cu Cu Cu Cu Cu Cu Cu Cu Cu Cu Cu Cu Cu Cu Cu Cu Cu Cu Cu Cu Cu Cu Cu Cu Cu Cu Cu Cu Cu Cu Cu Cu Cu Cu Cu Cu Cu Cu Cu Cu Cu Cu Cu Cu Cu Cu Cu Cu Cu Cu Cu Cu Cu Cu Cu Cu Cu Cu Cu Cu Cu Cu Cu Cu Cu Cu Cu Cu Cu Cu Cu Cu Cu Cu Cu Cu Cu Cu Cu Cu Cu Cu Cu Cu Cu Cu Cu Cu Cu Cu Cu Cu Cu Cu Cu Cu Cu Cu Cu Cu Cu Cu Cu Cu Cu Cu Cu Cu Cu Cu Cu Cu Cu Cu Cu Cu Cu Cu Cu Cu Cu Cu Cu Cu Cu Cu Si", "lowest_form_A": [[6.18, 1.46, 0.0], [4.1, 2.84, 0.0], [1.8, 4.2, 0.0], [1.98, 0.0, 0.0], [4.14, 0.5, 1.17], [2.09, 2.03, 1.32], [6.15, 3.35, 1.59], [6.15, 3.35, 22.8], [2.09, 2.03, 23.08], [4.14, 0.5, 23.23], [8.25, 6.72, 0.0], [6.16, 8.1, 0.0], [3.86, 9.46, 0.0], [4.05, 5.27, 0.0], [6.21, 5.77, 1.17], [4.15, 7.3, 1.32], [8.21, 8.61, 1.59], [8.21, 8.61, 22.8], [4.15, 7.3, 23.08], [6.21, 5.77, 23.23], [10.31, 11.99, 0.0], [8.23, 13.37, 0.0], [5.92, 14.73, 0.0], [6.11, 10.53, 0.0], [8.27, 11.03, 1.17], [6.22, 12.56, 1.32], [10.28, 13.88, 1.59], [10.28, 13.88, 22.8], [6.22, 12.56, 23.08], [8.27, 11.03, 23.23], [6.2, 9.97, 22.19], [8.31, 6.16, 22.01], [6.21, 7.6, 21.65], [4.1, 9.03, 21.35], [8.28, 10.4, 20.9], [4.15, 6.6, 20.6], [8.26, 7.98, 20.28], [6.19, 9.4, 19.86], [8.28, 5.56, 19.54], [6.21, 6.98, 19.19], [4.13, 8.41, 18.87], [8.26, 9.79, 18.51], [4.14, 5.99, 18.15], [8.28, 7.36, 17.8], [6.2, 8.8, 17.45], [4.13, 10.23, 17.1], [6.23, 6.38, 16.75], [4.16, 7.82, 16.41], [8.26, 9.15, 16.07], [4.12, 5.39, 15.73], [8.33, 6.76, 15.27], [6.22, 8.19, 15.0], [4.1, 9.64, 14.63], [6.24, 5.84, 14.36], [4.19, 7.23, 13.92], [8.24, 8.51, 13.52], [6.15, 9.97, 13.37], [8.21, 10.6, 12.2], [4.13, 9.04, 12.2], [6.21, 7.6, 12.19], [8.48, 6.32, 12.18], [6.15, 9.97, 11.02], [8.24, 8.52, 10.88], [4.19, 7.24, 10.47], [6.24, 5.84, 10.04], [4.1, 9.65, 9.77], [6.22, 8.19, 9.4], [8.33, 6.77, 9.12], [4.12, 5.39, 8.67], [8.26, 9.15, 8.32], [4.16, 7.82, 7.99], [6.23, 6.38, 7.65], [4.14, 10.24, 7.3], [6.2, 8.8, 6.94], [8.28, 7.37, 6.6], [4.14, 5.99, 6.25], [8.26, 9.79, 5.89], [4.13, 8.41, 5.52], [6.21, 6.98, 5.2], [8.28, 5.56, 4.85], [6.19, 9.4, 4.54], [8.26, 7.98, 4.11], [4.15, 6.6, 3.79], [8.28, 10.41, 3.49], [4.1, 9.03, 3.05], [6.21, 7.6, 2.74], [8.31, 6.16, 2.38], [6.2, 9.97, 2.2], [8.26, 15.22, 22.19], [10.38, 11.42, 22.02], [8.27, 12.86, 21.66], [6.16, 14.28, 21.33], [10.34, 15.68, 20.9], [6.22, 11.86, 20.61], [10.33, 13.26, 20.31], [8.25, 14.65, 19.85], [10.34, 10.82, 19.57], [8.27, 12.24, 19.22], [6.19, 13.66, 18.83], [10.33, 15.08, 18.5], [6.2, 11.24, 18.16], [10.34, 12.67, 17.88], [8.26, 14.05, 17.42], [6.2, 15.47, 17.07], [8.26, 11.63, 16.83], [6.21, 13.04, 16.34], [10.32, 14.48, 16.06], [6.17, 10.62, 15.74], [10.34, 12.08, 15.54], [8.27, 13.42, 14.95], [6.18, 14.85, 14.62], [8.23, 11.0, 14.5], [6.27, 12.39, 13.77], [10.33, 13.84, 13.61], [8.24, 15.29, 13.37], [10.4, 15.8, 12.2], [6.22, 14.32, 12.2], [8.37, 13.01, 12.19], [10.32, 11.45, 13.31], [8.25, 15.29, 11.03], [10.33, 13.85, 10.78], [6.27, 12.4, 10.62], [8.24, 11.01, 9.9], [6.18, 14.86, 9.78], [8.27, 13.42, 9.44], [10.32, 11.45, 11.09], [6.18, 10.62, 8.65], [10.33, 14.49, 8.33], [6.21, 13.05, 8.06], [8.26, 11.63, 7.57], [6.2, 15.48, 7.33], [8.26, 14.05, 6.97], [10.34, 12.67, 6.51], [6.2, 11.24, 6.23], [10.33, 15.08, 5.9], [6.2, 13.66, 5.56], [8.27, 12.24, 5.17], [10.34, 10.83, 4.82], [8.26, 14.65, 4.55], [10.33, 13.26, 4.08], [6.22, 11.87, 3.79], [10.34, 15.68, 3.5], [6.16, 14.28, 3.06], [8.27, 12.86, 2.73], [10.38, 11.42, 2.37], [8.26, 15.23, 2.21], [4.14, 4.7, 22.19], [6.24, 0.91, 22.01], [4.14, 2.34, 21.65], [2.04, 3.75, 21.34], [6.22, 5.15, 20.89], [2.09, 1.33, 20.61], [6.2, 2.74, 20.27], [4.13, 4.14, 19.84], [6.21, 0.32, 19.56], [4.15, 1.73, 19.19], [2.06, 3.12, 18.86], [6.2, 4.55, 18.46], [2.08, 0.69, 18.15], [6.22, 2.14, 17.78], [4.13, 3.54, 17.42], [2.06, 4.93, 17.14], [4.16, 1.12, 16.78], [2.08, 2.48, 16.39], [6.19, 3.94, 16.0], [2.07, 0.09, 15.72], [6.24, 1.51, 15.28], [4.14, 2.91, 14.98], [2.04, 4.25, 14.72], [4.14, 0.57, 14.42], [2.12, 1.92, 13.75], [6.19, 3.22, 13.52], [4.15, 4.76, 13.38], [2.06, 3.89, 12.2], [4.15, 2.44, 12.19], [6.47, 1.05, 12.19], [4.15, 4.77, 11.02], [6.19, 3.22, 10.88], [2.12, 1.92, 10.64], [4.14, 0.57, 9.98], [2.05, 4.26, 9.68], [4.14, 2.92, 9.42], [6.25, 1.52, 9.11], [2.07, 0.1, 8.68], [6.19, 3.94, 8.4], [2.09, 2.49, 8.0], [4.16, 1.13, 7.61], [2.06, 4.93, 7.26], [4.13, 3.54, 6.97], [6.22, 2.14, 6.62], [2.08, 0.7, 6.24], [6.2, 4.55, 5.93], [2.07, 3.12, 5.54], [4.15, 1.73, 5.2], [6.21, 0.32, 4.84], [4.13, 4.14, 4.56], [6.2, 2.74, 4.13], [2.09, 1.33, 3.79], [6.22, 5.15, 3.51], [2.04, 3.75, 3.06], [4.14, 2.34, 2.75], [6.24, 0.91, 2.38], [4.14, 4.7, 2.21], [10.34, 12.08, 8.86], [6.28, 5.19, 12.2]], "top_of_the_easiest_route_A": [[6.18, 1.46, 0.0], [4.1, 2.84, 0.0], [1.8, 4.2, 0.0], [1.98, 0.0, 0.0], [4.14, 0.5, 1.17], [2.09, 2.03, 1.32], [6.15, 3.35, 1.59], [6.15, 3.35, 22.8], [2.09, 2.03, 23.08], [4.14, 0.5, 23.23], [8.25, 6.72, 0.0], [6.16, 8.1, 0.0], [3.86, 9.46, 0.0], [4.05, 5.27, 0.0], [6.21, 5.77, 1.17], [4.15, 7.3, 1.32], [8.21, 8.61, 1.59], [8.21, 8.61, 22.8], [4.15, 7.3, 23.08], [6.21, 5.77, 23.23], [10.31, 11.99, 0.0], [8.23, 13.37, 0.0], [5.92, 14.73, 0.0], [6.11, 10.53, 0.0], [8.27, 11.03, 1.17], [6.22, 12.56, 1.32], [10.28, 13.88, 1.59], [10.28, 13.88, 22.8], [6.22, 12.56, 23.08], [8.27, 11.03, 23.23], [6.2, 9.99, 22.19], [8.32, 6.18, 22.01], [6.21, 7.62, 21.65], [4.1, 9.06, 21.38], [8.29, 10.43, 20.91], [4.16, 6.63, 20.61], [8.27, 8.01, 20.28], [6.2, 9.44, 19.87], [8.29, 5.6, 19.55], [6.22, 7.02, 19.17], [4.14, 8.47, 18.92], [8.28, 9.83, 18.52], [4.16, 6.03, 18.16], [8.29, 7.41, 17.79], [6.22, 8.86, 17.47], [4.16, 10.32, 17.13], [6.24, 6.44, 16.68], [4.17, 7.9, 16.52], [8.29, 9.22, 16.09], [4.16, 5.43, 15.75], [8.34, 6.82, 15.27], [6.26, 8.28, 15.03], [4.13, 9.75, 14.7], [6.34, 5.92, 14.12], [4.2, 7.34, 14.19], [8.26, 8.61, 13.58], [6.17, 10.1, 13.41], [8.19, 10.64, 12.19], [4.12, 9.18, 12.24], [6.22, 7.79, 12.29], [8.5, 6.39, 12.42], [6.1, 10.05, 11.03], [8.26, 8.5, 10.95], [4.91, 6.77, 10.03], [6.36, 5.42, 11.61], [4.13, 9.47, 9.72], [6.39, 8.34, 9.35], [8.3, 6.72, 9.24], [4.03, 5.18, 8.56], [8.32, 9.13, 8.25], [4.16, 7.74, 7.92], [6.19, 6.33, 7.8], [4.12, 10.18, 7.29], [6.19, 8.77, 6.93], [8.24, 7.3, 6.63], [4.14, 5.93, 6.22], [8.24, 9.75, 5.86], [4.12, 8.38, 5.49], [6.2, 6.94, 5.24], [8.26, 5.52, 4.86], [6.17, 9.37, 4.53], [8.25, 7.94, 4.12], [4.15, 6.57, 3.78], [8.26, 10.37, 3.48], [4.09, 9.02, 3.04], [6.2, 7.58, 2.76], [8.3, 6.14, 2.38], [6.18, 9.94, 2.19], [8.27, 15.25, 22.18], [10.38, 11.43, 22.03], [8.27, 12.88, 21.68], [6.17, 14.31, 21.35], [10.36, 15.71, 20.89], [6.22, 11.9, 20.62], [10.34, 13.29, 20.33], [8.27, 14.69, 19.85], [10.36, 10.86, 19.59], [8.28, 12.28, 19.24], [6.21, 13.71, 18.84], [10.35, 15.13, 18.5], [6.22, 11.3, 18.19], [10.35, 12.71, 17.91], [8.28, 14.1, 17.43], [6.22, 15.53, 17.08], [8.28, 11.69, 16.85], [6.23, 13.12, 16.36], [10.35, 14.54, 16.08], [6.2, 10.71, 15.78], [10.35, 12.12, 15.57], [8.3, 13.49, 14.98], [6.21, 14.94, 14.61], [8.25, 11.09, 14.5], [6.3, 12.53, 13.8], [10.35, 13.94, 13.64], [8.26, 15.36, 13.37], [10.33, 15.86, 12.14], [6.2, 14.41, 12.2], [8.36, 13.04, 12.27], [10.29, 11.54, 13.3], [8.21, 15.22, 11.01], [10.38, 13.76, 10.84], [6.28, 12.43, 10.69], [8.2, 10.93, 9.87], [6.08, 14.85, 9.83], [8.29, 13.35, 9.46], [10.26, 11.35, 11.02], [6.16, 10.65, 8.63], [10.32, 14.37, 8.3], [6.2, 13.04, 8.09], [8.25, 11.6, 7.54], [6.16, 15.44, 7.37], [8.24, 14.01, 6.96], [10.33, 12.61, 6.48], [6.18, 11.22, 6.22], [10.32, 15.02, 5.88], [6.18, 13.63, 5.57], [8.26, 12.21, 5.15], [10.33, 10.78, 4.79], [8.24, 14.61, 4.54], [10.32, 13.23, 4.06], [6.21, 11.84, 3.78], [10.34, 15.65, 3.49], [6.15, 14.26, 3.07], [8.26, 12.84, 2.73], [10.38, 11.39, 2.36], [8.25, 15.2, 2.19], [4.15, 4.72, 22.18], [6.25, 0.93, 22.01], [4.15, 2.36, 21.65], [2.04, 3.77, 21.35], [6.23, 5.18, 20.88], [2.1, 1.36, 20.6], [6.21, 2.78, 20.26], [4.14, 4.17, 19.83], [6.23, 0.37, 19.57], [4.17, 1.77, 19.18], [2.08, 3.16, 18.87], [6.22, 4.61, 18.44], [2.1, 0.74, 18.15], [6.24, 2.21, 17.76], [4.16, 3.59, 17.41], [2.09, 4.98, 17.16], [4.19, 1.18, 16.76], [2.11, 2.54, 16.4], [6.22, 4.04, 15.95], [2.1, 0.15, 15.72], [6.28, 1.63, 15.23], [4.18, 3.0, 14.96], [2.07, 4.34, 14.74], [4.19, 0.63, 14.39], [2.15, 1.98, 13.84], [6.21, 3.44, 13.46], [4.17, 4.86, 13.36], [2.05, 3.88, 12.24], [4.16, 2.48, 12.34], [6.39, 1.1, 12.53], [4.11, 4.61, 10.96], [6.16, 3.09, 10.94], [2.17, 1.85, 10.75], [4.14, 0.39, 9.9], [2.01, 4.13, 9.67], [4.12, 2.76, 9.43], [6.24, 1.42, 9.14], [2.02, 0.02, 8.68], [6.14, 3.89, 8.48], [2.07, 2.38, 8.0], [4.14, 1.03, 7.59], [2.04, 4.86, 7.19], [4.11, 3.42, 6.94], [6.21, 2.09, 6.65], [2.06, 0.63, 6.23], [6.19, 4.52, 5.99], [2.04, 3.05, 5.53], [4.14, 1.67, 5.19], [6.2, 0.29, 4.84], [4.12, 4.09, 4.56], [6.2, 2.72, 4.15], [2.08, 1.29, 3.78], [6.2, 5.13, 3.53], [2.03, 3.72, 3.06], [4.14, 2.32, 2.75], [6.24, 0.9, 2.38], [4.13, 4.68, 2.21], [10.34, 11.98, 8.81], [3.97, 6.83, 12.02]]}, "run_times": ["search for forms and paths on the learned potential PET-MAD, 25 runs (107 to 205 atoms): 1 to 3,763 s each on 8 vCPUs (AMD EPYC, AMD EPYC 9755).", "search for forms and paths on the learned potential PET-MAD, 4 runs (203 to 205 atoms): 59 to 8,658 s each on 16 vCPUs (AMD EPYC 9755, Intel Xeon 6975P-C).", "force constants on the learned potential PET-MAD, from which DFT's optimiser starts, 29 runs (203 to 205 atoms): 121 to 490 s each on 8 vCPUs (AMD EPYC 9755).", "r²SCAN relaxations of forms, paths and saddles in the DFT code, 38 runs (203 to 205 atoms): 10 to 147 s each on one H100.", "r²SCAN single point, with a search for lower electronic states, in the DFT code, 27 runs (203 to 205 atoms): 51 to 76 s each on one H100.", "PBEsol stresses of the perfect crystal, for its lattice, in the DFT code (1 atoms): 4 s on 16 vCPUs (AMD EPYC).", "PBEsol single point, with a search for lower electronic states, in the DFT code, 11 runs (203 to 205 atoms): 29 to 51 s each on one H100.", "RPBE stresses of the perfect crystal, for its lattice, in the DFT code (1 atoms): 5 s on 16 vCPUs (AMD EPYC).", "RPBE single point, with a search for lower electronic states, in the DFT code, 11 runs (203 to 205 atoms): 31 to 53 s each on one H100.", "r²SCAN single point, with a search for lower electronic states, in the DFT code, 6 runs (107 to 204 atoms): 30 to 58 s each on one H200.", "PBEsol single point, with a search for lower electronic states, in the DFT code (204 atoms): 28 s on one H200.", "RPBE single point, with a search for lower electronic states, in the DFT code (204 atoms): 30 s on one H200.", "r²SCAN relaxations of forms, paths and saddles in the DFT code, 5 runs (107 to 108 atoms): 242 to 568 s each on 8 vCPUs (AMD EPYC, Intel Xeon).", "PBEsol single point, with a search for lower electronic states, in the DFT code, 5 runs (107 to 108 atoms): 311 to 605 s each on 8 vCPUs (AMD EPYC, Intel Xeon).", "RPBE single point, with a search for lower electronic states, in the DFT code, 5 runs (107 to 108 atoms): 339 to 707 s each on 8 vCPUs (AMD EPYC, Intel Xeon).", "r²SCAN single point, with a search for lower electronic states, in the DFT code (108 atoms): 371 s on 16 vCPUs (AMD EPYC)."]}